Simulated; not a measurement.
{"formula": "Ba3Zn2P4", "space_group": "C2/m", "property": "dielectric response", "method": {"name": "r²SCAN perturbation theory for the field, and r²SCAN+rVV10 finite displacements for the vibrations, at 0 K", "program": "dft", "known_error": "In our tests against measurements, in r²SCAN, electronic permittivities were typically 5% off (81 crystals)."}, "notes": ["HSE06, or a U, can also open a gap in a crystal that is really a metal, and an insulator's response then doesn't apply to it."], "caution": "The crystal's structure or ground state is in some doubt; see the notes after the results.", "structure": {"cell": {"a": 16.504, "b": 4.348, "c": 6.996, "beta": 113.8}, "sites": [["Ba", "2a", 0, 0, 0], ["Ba", "4i", 0.1446, 0, 0.5783], ["Zn", "4i", 0.3299, 0, 0.0416], ["P", "4i", 0.2059, 0, 0.1545], ["P", "4i", 0.4874, 0, 0.3303]], "relaxed_in": "r²SCAN+rVV10", "starting_structure": "a calculated one, made by putting other elements into a structure from the Materials Project or the Crystallography Open Database and relaxing it with the learned potential PET-OMat"}, "values": {"static_permittivity": null, "electronic_permittivity": null, "ionic_permittivity": null, "refractive_index": null, "principal_refractive_indices": null, "birefringence": null, "reflectance_below_the_gap": null, "electronic_polarisability_Å3_per_formula_unit": null, "static_permittivity_tensor": null, "electronic_permittivity_tensor": null, "born_charges_e": null, "infrared_active_frequencies_cm-1": null, "permittivity_that_each_adds": null, "other_optical_frequencies_cm-1": null, "highest_polar_longitudinal_frequency_cm-1": null}, "ground_state": {"method": "r²SCAN+rVV10", "program": "dft", "energy_above_hull_meV_per_atom": 8, "magnetic_order": "none"}, "notes_on_the_results": {"notes": ["No permittivity is given. In r²SCAN+rVV10 the crystal has no gap, so it screens a steady field completely.", "The crystal has no gap in r²SCAN+rVV10, and a separate run found one of 0.18 eV in HSE06.", "The remaining notes are on the crystal's structure and ground state.", "The ground state's bands, in r²SCAN+rVV10, touch or overlap only slightly, and that functional can close a real gap."]}}